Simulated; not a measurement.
{"formula": "LaAuTeS", "space_group": "Pbcm", "property": "band gap", "method": {"name": "HSE06, without phonons or spin–orbit coupling, but for the values that name the coupling", "program": "dft", "known_error": "In our tests on 150 semiconductors to which it gave 1 to 4 eV, HSE06 missed the measured gap by 0.3 eV on average, and was up to about 1 eV too narrow in ionic ones."}, "notes": ["The change that spin–orbit coupling makes to the gap is from HSE06 made self-consistent with it.", "In our tests on 16 gaps under 4 eV, HSE06 with the coupling was 0.2 eV narrower than measured on average, and it can be 1 eV narrower in an ionic crystal.", "Coordinates of k are in the reciprocal axes of the conventional cell."], "values": {"band_gap_eV": 1.16, "gap_type": "indirect", "valence_top_at": "Γ", "conduction_bottom_at": "zone-boundary point k = (0.5, 0, 0)", "least_direct_gap_eV": 1.35, "least_direct_gap_at": "Γ", "band_gap_with_spin_orbit_eV": 1.05, "least_direct_gap_with_spin_orbit_eV": 1.26}, "structure": {"cell": {"a": 6.515, "b": 7.714, "c": 7.998}, "sites": [["La", "4d", 0.1516, 0.0316, 0.25], ["Au", "4c", 0.5287, 0.25, 0], ["Te", "4d", 0.3616, 0.4264, 0.25], ["S", "4c", 0.9213, 0.25, 0]], "relaxed_in": "r²SCAN+rVV10", "starting_structure": "a calculated one from the Open Quantum Materials Database"}, "ground_state": {"method": "r²SCAN+rVV10", "program": "dft", "energy_above_hull_meV_per_atom": 59, "band_gap_eV": 0.83, "band_gap_with_spin_orbit_eV": 0.75, "magnetic_order": "none"}, "notes_on_the_results": {"notes": ["The remaining notes are on the crystal's structure and ground state.", "The crystal's relaxation began in space group P2_1/c with 16 atoms in the primitive cell, and ended within 0.03 Å of the higher symmetry of space group Pbcm."]}, "run_times": {"this_property": ["HSE06 single point with band energies, 2 runs (16 atoms): 29 s (12 k-points, bands at 1 k-point) and 58 s (36 k-points, bands at 6 k-points) on 16 vCPUs (Intel Xeon).", "HSE06+SOC single point with band energies (16 atoms, 12 k-points, bands at 1 k-point): 98 s on 32 vCPUs (Intel Xeon).", "Together these used 75 vCPU-minutes."]}}